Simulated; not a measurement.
{"material": "amorphous Zr₀.₈Lu₀.₂O₁.₉ on GaN", "family": "amorphous insulators on GaN and silicon carbide", "design": {"channel": "GaN", "host": "Zr", "guest": "Lu", "share": 0.2, "nitrogen": 0}, "what": "one periodic stack of amorphous Zr₀.₈Lu₀.₂O₁.₉ and GaN(0001), with two interfaces", "formula": "Ga120Lu8Zr32H18N120O85", "method": "Quenched from the melt with the learned potential PET-MAD, and partly relaxed in r²SCAN with the channel's inner planes held. The barriers use this stack's line-up, HSE06 edges for the channel, and dielectric-dependent PBE0 edges for the vibrating glass. The channel is two mirrored halves, whose backs are capped with hydrogen and face each other across a gap.", "check_against_measurements": {"summary": "Barriers for holes were compared with 18 photoemission values from three groups, mostly of simple oxides on GaN. A change of insulator within one group's values was 0.63 eV off, against 1.03 eV for predicting no change, but among the metal oxides alone it was hardly better than predicting no change. Barriers for electrons failed the same check (1.6 eV off, no better than no change), and oxynitrides, the interface's own dipole and the other properties are unchecked.", "properties": {"barrier for holes": {"bar": "missed, with an error in a change of 0.63 eV, where 0.5 was allowed and predicting no change gives 1.03", "least_change_taken_as_resolved": "0.65 eV"}}, "failed": {"barrier for electrons": "an error in a change of 1.63 eV, against a bar of 0.50 and 1.60 for predicting no change"}}, "known_limit": "Against 12 measured cases on GaN and SiC, ten of this method's conduction edges were within about 0.8 eV, as often high as low. MgO's was about 3 eV too low, and that of an oxide of Al and Ti 1.5 eV too high. So a change in the barrier for electrons between insulators was no better than predicting none.", "caveats": ["By our own rule, a cell is partly crystallised if its cations' strongest Bragg peak is over half a perfect crystal's. Glassy ones have 0.15 to 0.4 of it, and some lie between.", "The hybrid's gaps of these glasses can miss those of real films by about 2 eV either way. Silica's is 9.9 eV against a measured 8.9 (Afanas'ev and Stesmans, 2000), and MgO's barriers on GaN are 2.3 eV for holes and 0.1 for electrons, against a measured 1.2 and 2.8 (Supardan and colleagues, 2019)."], "against_photoemission": "This very pair wasn't compared. In the check's ZrO₂ on GaN, the insulator's conduction edge over the channel's valence edge is 0.32 eV below one group's measured value, and the barrier for holes is 0.75 eV above one group's measured value. This design may miss by another amount.", "quench_ps": 13.8, "partly_crystallised": false, "strongest_bragg_peak_of_the_cations": 0.291, "barriers_ev": {"electrons": 1.437, "holes": 1.076}, "r2scan_gap_at_one_k_point_ev": 2.409, "largest_force_left_ev_angstrom": 0.046, "structure_from_learned_potential": {"lattice_angstrom": [[9.567, 5.524, 0.0], [-9.567, 5.524, 0.0], [0.0, 0.0, 47.021]], "sites_fractional": [["Ga", 0.0003, 0.4991, 0.5892], ["Ga", 0.1638, 0.8318, 0.5996], ["Ga", 0.0055, 0.0005, 0.5948], ["Ga", 0.1728, 0.3333, 0.5977], ["Ga", 0.3391, 0.6613, 0.5989], ["Ga", 0.3352, 0.1602, 0.5988], ["Ga", 0.5028, 0.4951, 0.596], ["Ga", 0.6683, 0.8316, 0.596], ["Ga", 0.4989, 0.9949, 0.5973], ["Ga", 0.668, 0.3302, 0.5972], ["Ga", 0.8352, 0.6681, 0.5956], ["Ga", 0.8326, 0.1622, 0.5971], ["N", 0.1712, 0.6658, 0.5851], ["N", 0.3321, 0.9919, 0.5835], ["N", 0.1734, 0.1694, 0.5833], ["N", 0.3356, 0.4983, 0.5828], ["N", 0.4992, 0.8292, 0.5835], ["N", 0.5014, 0.3268, 0.5833], ["N", 0.6671, 0.6647, 0.5828], ["N", 0.8351, 0.9992, 0.5825], ["N", 0.6664, 0.1615, 0.5833], ["N", 0.8329, 0.4978, 0.5823], ["N", 0.0032, 0.8322, 0.5823], ["N", 0.0013, 0.3305, 0.5839], ["Ga", 0.1701, 0.6696, 0.5417], ["Ga", 0.3332, 0.9992, 0.5422], ["Ga", 0.1686, 0.1675, 0.5418], ["Ga", 0.3337, 0.5001, 0.5417], ["Ga", 0.4998, 0.8331, 0.5419], ["Ga", 0.4995, 0.3316, 0.5419], ["Ga", 0.6663, 0.6665, 0.5414], ["Ga", 0.8333, 0.9997, 0.5413], ["Ga", 0.6662, 0.1655, 0.5418], ["Ga", 0.8312, 0.4994, 0.5405], ["Ga", 0.0011, 0.8334, 0.5413], ["Ga", 0.0003, 0.3308, 0.541], ["N", 0.0, 0.5, 0.5279], ["N", 0.1667, 0.8333, 0.5279], ["N", 0.0, 0.0, 0.5279], ["N", 0.1667, 0.3333, 0.5279], ["N", 0.3333, 0.6667, 0.5279], ["N", 0.3333, 0.1667, 0.5279], ["N", 0.5, 0.5, 0.5279], ["N", 0.6667, 0.8333, 0.5279], ["N", 0.5, 0.0, 0.5279], ["N", 0.6667, 0.3333, 0.5279], ["N", 0.8333, 0.6667, 0.5279], ["N", 0.8333, 0.1667, 0.5279], ["Ga", 0.0, 0.5, 0.4862], ["Ga", 0.1667, 0.8333, 0.4862], ["Ga", 0.0, 0.0, 0.4862], ["Ga", 0.1667, 0.3333, 0.4862], ["Ga", 0.3333, 0.6667, 0.4862], ["Ga", 0.3333, 0.1667, 0.4862], ["Ga", 0.5, 0.5, 0.4862], ["Ga", 0.6667, 0.8333, 0.4862], ["Ga", 0.5, 0.0, 0.4862], ["Ga", 0.6667, 0.3333, 0.4862], ["Ga", 0.8333, 0.6667, 0.4862], ["Ga", 0.8333, 0.1667, 0.4862], ["N", 0.1667, 0.6667, 0.4726], ["N", 0.3333, 1.0, 0.4726], ["N", 0.1667, 0.1667, 0.4726], ["N", 0.3333, 0.5, 0.4726], ["N", 0.5, 0.8333, 0.4726], ["N", 0.5, 0.3333, 0.4726], ["N", 0.6667, 0.6667, 0.4726], ["N", 0.8333, 1.0, 0.4726], ["N", 0.6667, 0.1667, 0.4726], ["N", 0.8333, 0.5, 0.4726], ["N", 0.0, 0.8333, 0.4726], ["N", 1.0, 0.3333, 0.4726], ["Ga", 0.1667, 0.6667, 0.431], ["Ga", 0.3333, 1.0, 0.431], ["Ga", 0.1667, 0.1667, 0.431], ["Ga", 0.3333, 0.5, 0.431], ["Ga", 0.5, 0.8333, 0.431], ["Ga", 0.5, 0.3333, 0.431], ["Ga", 0.6667, 0.6667, 0.431], ["Ga", 0.8333, 1.0, 0.431], ["Ga", 0.6667, 0.1667, 0.431], ["Ga", 0.8333, 0.5, 0.431], ["Ga", 0.0, 0.8333, 0.431], ["Ga", 1.0, 0.3333, 0.431], ["N", 0.0, 0.5, 0.4174], ["N", 0.1667, 0.8333, 0.4174], ["N", 0.0, 0.0, 0.4174], ["N", 0.1667, 0.3333, 0.4174], ["N", 0.3333, 0.6667, 0.4174], ["N", 0.3333, 0.1667, 0.4174], ["N", 0.5, 0.5, 0.4174], ["N", 0.6667, 0.8333, 0.4174], ["N", 0.5, 0.0, 0.4174], ["N", 0.6667, 0.3333, 0.4174], ["N", 0.8333, 0.6667, 0.4174], ["N", 0.8333, 0.1667, 0.4174], ["Ga", 0.0, 0.5, 0.3758], ["Ga", 0.1667, 0.8333, 0.3758], ["Ga", 0.0, 0.0, 0.3758], ["Ga", 0.1667, 0.3333, 0.3758], ["Ga", 0.3333, 0.6667, 0.3758], ["Ga", 0.3333, 0.1667, 0.3758], ["Ga", 0.5, 0.5, 0.3758], ["Ga", 0.6667, 0.8333, 0.3758], ["Ga", 0.5, 0.0, 0.3758], ["Ga", 0.6667, 0.3333, 0.3758], ["Ga", 0.8333, 0.6667, 0.3758], ["Ga", 0.8333, 0.1667, 0.3758], ["N", 0.1667, 0.6667, 0.3622], ["N", 0.3333, 1.0, 0.3622], ["N", 0.1667, 0.1667, 0.3622], ["N", 0.3333, 0.5, 0.3622], ["N", 0.5, 0.8333, 0.3622], ["N", 0.5, 0.3333, 0.3622], ["N", 0.6667, 0.6667, 0.3622], ["N", 0.8333, 1.0, 0.3622], ["N", 0.6667, 0.1667, 0.3622], ["N", 0.8333, 0.5, 0.3622], ["N", 0.0, 0.8333, 0.3622], ["N", 1.0, 0.3333, 0.3622], ["H", 0.3333, 1.0, 0.3405], ["H", 0.1667, 0.1667, 0.3405], ["H", 0.3333, 0.5, 0.3405], ["H", 0.5, 0.8333, 0.3405], ["H", 0.6667, 0.6667, 0.3405], ["H", 0.6667, 0.1667, 0.3405], ["H", 0.8333, 0.5, 0.3405], ["H", 0.0, 0.8333, 0.3405], ["H", 1.0, 0.3333, 0.3405], ["Ga", 0.9957, 0.4978, 0.9994], ["Ga", 0.171, 0.8359, 0.0024], ["Ga", 0.9987, 0.9979, 0.0009], ["Ga", 0.1642, 0.3348, 0.0008], ["Ga", 0.3359, 0.6712, 0.9979], ["Ga", 0.3337, 0.1746, 0.0005], ["Ga", 0.5, 0.5054, 0.9997], ["Ga", 0.6694, 0.8365, 0.0012], ["Ga", 0.4984, 0.0034, 0.997], ["Ga", 0.6659, 0.3325, 0.0013], ["Ga", 0.8309, 0.6603, 0.0021], ["Ga", 0.8349, 0.1678, 0.9994], ["N", 0.1668, 0.6642, 0.0128], ["N", 0.3363, 0.0076, 0.0136], ["N", 0.1644, 0.1671, 0.0135], ["N", 0.3323, 0.5037, 0.0132], ["N", 0.5003, 0.8381, 0.0126], ["N", 0.5012, 0.3396, 0.0139], ["N", 0.6667, 0.6681, 0.0139], ["N", 0.8347, 0.0022, 0.0142], ["N", 0.6661, 0.1639, 0.0128], ["N", 0.8319, 0.4954, 0.0153], ["N", 0.9999, 0.8315, 0.0141], ["N", 0.9984, 0.3334, 0.0139], ["Ga", 0.1668, 0.6653, 0.0548], ["Ga", 0.3349, 0.0017, 0.0551], ["Ga", 0.1665, 0.1667, 0.0552], ["Ga", 0.3334, 0.5011, 0.0548], ["Ga", 0.4996, 0.8343, 0.0545], ["Ga", 0.5004, 0.3346, 0.0553], ["Ga", 0.6664, 0.6666, 0.0554], ["Ga", 0.8336, 0.0007, 0.0554], ["Ga", 0.6664, 0.1654, 0.0546], ["Ga", 0.8335, 0.499, 0.0559], ["Ga", 1.0, 0.8332, 0.0555], ["Ga", 0.9995, 0.3333, 0.0551], ["N", 0.0, 0.5, 0.0688], ["N", 0.1667, 0.8333, 0.0688], ["N", 0.0, 0.0, 0.0688], ["N", 0.1667, 0.3333, 0.0688], ["N", 0.3333, 0.6667, 0.0688], ["N", 0.3333, 0.1667, 0.0688], ["N", 0.5, 0.5, 0.0688], ["N", 0.6667, 0.8333, 0.0688], ["N", 0.5, 0.0, 0.0688], ["N", 0.6667, 0.3333, 0.0688], ["N", 0.8333, 0.6667, 0.0688], ["N", 0.8333, 0.1667, 0.0688], ["Ga", 0.0, 0.5, 0.1105], ["Ga", 0.1667, 0.8333, 0.1105], ["Ga", 0.0, 0.0, 0.1105], ["Ga", 0.1667, 0.3333, 0.1105], ["Ga", 0.3333, 0.6667, 0.1105], ["Ga", 0.3333, 0.1667, 0.1105], ["Ga", 0.5, 0.5, 0.1105], ["Ga", 0.6667, 0.8333, 0.1105], ["Ga", 0.5, 0.0, 0.1105], ["Ga", 0.6667, 0.3333, 0.1105], ["Ga", 0.8333, 0.6667, 0.1105], ["Ga", 0.8333, 0.1667, 0.1105], ["N", 0.1667, 0.6667, 0.1241], ["N", 0.3333, 1.0, 0.1241], ["N", 0.1667, 0.1667, 0.1241], ["N", 0.3333, 0.5, 0.1241], ["N", 0.5, 0.8333, 0.1241], ["N", 0.5, 0.3333, 0.1241], ["N", 0.6667, 0.6667, 0.1241], ["N", 0.8333, 1.0, 0.1241], ["N", 0.6667, 0.1667, 0.1241], ["N", 0.8333, 0.5, 0.1241], ["N", 0.0, 0.8333, 0.1241], ["N", 1.0, 0.3333, 0.1241], ["Ga", 0.1667, 0.6667, 0.1657], ["Ga", 0.3333, 1.0, 0.1657], ["Ga", 0.1667, 0.1667, 0.1657], ["Ga", 0.3333, 0.5, 0.1657], ["Ga", 0.5, 0.8333, 0.1657], ["Ga", 0.5, 0.3333, 0.1657], ["Ga", 0.6667, 0.6667, 0.1657], ["Ga", 0.8333, 1.0, 0.1657], ["Ga", 0.6667, 0.1667, 0.1657], ["Ga", 0.8333, 0.5, 0.1657], ["Ga", 0.0, 0.8333, 0.1657], ["Ga", 1.0, 0.3333, 0.1657], ["N", 0.0, 0.5, 0.1793], ["N", 0.1667, 0.8333, 0.1793], ["N", 0.0, 0.0, 0.1793], ["N", 0.1667, 0.3333, 0.1793], ["N", 0.3333, 0.6667, 0.1793], ["N", 0.3333, 0.1667, 0.1793], ["N", 0.5, 0.5, 0.1793], ["N", 0.6667, 0.8333, 0.1793], ["N", 0.5, 0.0, 0.1793], ["N", 0.6667, 0.3333, 0.1793], ["N", 0.8333, 0.6667, 0.1793], ["N", 0.8333, 0.1667, 0.1793], ["Ga", 0.0, 0.5, 0.2209], ["Ga", 0.1667, 0.8333, 0.2209], ["Ga", 0.0, 0.0, 0.2209], ["Ga", 0.1667, 0.3333, 0.2209], ["Ga", 0.3333, 0.6667, 0.2209], ["Ga", 0.3333, 0.1667, 0.2209], ["Ga", 0.5, 0.5, 0.2209], ["Ga", 0.6667, 0.8333, 0.2209], ["Ga", 0.5, 0.0, 0.2209], ["Ga", 0.6667, 0.3333, 0.2209], ["Ga", 0.8333, 0.6667, 0.2209], ["Ga", 0.8333, 0.1667, 0.2209], ["N", 0.1667, 0.6667, 0.2346], ["N", 0.3333, 1.0, 0.2346], ["N", 0.1667, 0.1667, 0.2346], ["N", 0.3333, 0.5, 0.2346], ["N", 0.5, 0.8333, 0.2346], ["N", 0.5, 0.3333, 0.2346], ["N", 0.6667, 0.6667, 0.2346], ["N", 0.8333, 1.0, 0.2346], ["N", 0.6667, 0.1667, 0.2346], ["N", 0.8333, 0.5, 0.2346], ["N", 0.0, 0.8333, 0.2346], ["N", 1.0, 0.3333, 0.2346], ["H", 0.3333, 1.0, 0.2562], ["H", 0.1667, 0.1667, 0.2562], ["H", 0.3333, 0.5, 0.2562], ["H", 0.5, 0.8333, 0.2562], ["H", 0.6667, 0.6667, 0.2562], ["H", 0.6667, 0.1667, 0.2562], ["H", 0.8333, 0.5, 0.2562], ["H", 0.0, 0.8333, 0.2562], ["H", 1.0, 0.3333, 0.2562], ["O", 0.2798, 0.3925, 0.7876], ["Zr", 0.8608, 0.0132, 0.9356], ["Zr", 0.4927, 0.1241, 0.829], ["O", 0.5233, 0.7131, 0.8562], ["Lu", 0.6812, 0.7169, 0.8282], ["O", 0.3357, 0.249, 0.907], ["O", 0.6857, 0.9918, 0.6859], ["O", 0.4991, 0.1362, 0.6841], ["O", 0.3264, 0.9576, 0.8035], ["O", 0.4857, 0.4703, 0.6341], ["O", 0.6567, 0.3063, 0.8424], ["O", 0.8835, 0.8318, 0.855], ["O", 0.3763, 0.1904, 0.8526], ["Zr", 0.3313, 0.5735, 0.8762], ["Lu", 0.206, 0.3538, 0.735], ["O", 0.1666, 0.8891, 0.8578], ["Zr", 0.6654, 0.168, 0.66], ["O", 0.8577, 0.1637, 0.9599], ["Zr", 0.1777, 0.7541, 0.8285], ["Zr", 0.8914, 0.7325, 0.7692], ["O", 0.7224, 0.5341, 0.7907], ["Zr", 0.9536, 0.0042, 0.8295], ["O", 0.9689, 0.1698, 0.9108], ["O", 0.5276, 0.611, 0.796], ["O", 0.4712, 0.8203, 0.7572], ["O", 0.9396, 0.3284, 0.7507], ["O", 0.3671, 0.7086, 0.958], ["Zr", 0.3033, 0.833, 0.9303], ["O", 0.0736, 0.9072, 0.754], ["O", 0.1131, 0.8216, 0.6948], ["Lu", 0.5214, 0.3934, 0.8745], ["Lu", 0.7972, 0.4123, 0.7211], ["Zr", 0.5104, 0.8206, 0.6642], ["O", 0.9657, 0.5965, 0.7423], ["O", 0.6732, 0.8514, 0.6354], ["O", 0.9652, 0.467, 0.9607], ["O", 0.8826, 0.8466, 0.6843], ["O", 0.6331, 0.1271, 0.7966], ["O", 0.6907, 0.5557, 0.8504], ["Zr", 0.2554, 0.2697, 0.8226], ["Zr", 0.4307, 0.219, 0.7141], ["Zr", 0.6121, 0.5789, 0.7108], ["O", 0.1959, 0.4496, 0.6933], ["O", 0.3499, 0.224, 0.9615], ["O", 0.4756, 0.5462, 0.9062], ["Zr", 0.2525, 0.0519, 0.7739], ["Zr", 0.0482, 0.5345, 0.7733], ["Lu", 0.019, 0.3489, 0.6649], ["O", 0.2305, 0.643, 0.7978], ["O", 0.6958, 0.8894, 0.9083], ["O", 0.7624, 0.5479, 0.6929], ["O", 0.8993, 0.3967, 0.8019], ["O", 0.3693, 0.6567, 0.6384], ["O", 0.021, 0.1459, 0.7354], ["O", 0.4202, 0.2543, 0.7996], ["O", 0.683, 0.8447, 0.9618], ["Zr", 0.8561, 0.98, 0.6577], ["Zr", 0.2913, 0.9735, 0.6654], ["O", 0.4731, 0.0151, 0.9575], ["O", 0.1637, 0.3431, 0.9613], ["Zr", 0.532, 0.7166, 0.9343], ["O", 0.3098, 0.2317, 0.748], ["O", 0.4295, 0.3893, 0.6944], ["O", 0.2065, 0.4513, 0.9104], ["O", 0.4421, 0.5271, 0.7433], ["Zr", 0.9417, 0.6918, 0.6685], ["O", 0.8585, 0.8418, 0.7989], ["Zr", 0.8392, 0.1374, 0.7194], ["Zr", 0.8014, 0.4858, 0.8259], ["Zr", 0.8485, 0.2004, 0.7871], ["Zr", 0.5043, 0.4337, 0.7742], ["O", 0.747, 0.9561, 0.8392], ["O", 0.5188, 0.6604, 0.685], ["O", 0.2465, 0.0948, 0.6941], ["O", 0.3463, 0.424, 0.8529], ["O", 0.7475, 0.7025, 0.7408], ["O", 0.4225, 0.7686, 0.9041], ["Zr", 0.6071, 0.9041, 0.8704], ["Zr", 0.3623, 0.4763, 0.6616], ["O", 0.5068, 0.9856, 0.6381], ["O", 0.0045, 0.0067, 0.6331], ["O", 0.9829, 0.9719, 0.9616], ["O", 0.9846, 0.1896, 0.8111], ["O", 0.0129, 0.5487, 0.6762], ["O", 0.8391, 0.1639, 0.6371], ["Zr", 0.4726, 0.1838, 0.9361], ["O", 0.8352, 0.6313, 0.9641], ["O", 0.2056, 0.5557, 0.7455], ["O", 0.3275, 0.1132, 0.6359], ["O", 0.9779, 0.6141, 0.849], ["O", 0.9692, 0.1441, 0.6847], ["O", 0.1466, 0.8166, 0.6389], ["O", 0.1185, 0.7409, 0.9117], ["O", 0.2418, 0.6587, 0.8546], ["Zr", 0.5512, 0.0253, 0.759], ["O", 0.5973, 0.3998, 0.7372], ["O", 0.8375, 0.6403, 0.9106], ["O", 0.6937, 0.3171, 0.6351], ["O", 0.6084, 0.3431, 0.9103], ["O", 0.355, 0.8269, 0.6851], ["O", 0.8436, 0.6617, 0.6335], ["Lu", 0.0489, 0.9834, 0.7125], ["O", 0.1792, 0.3634, 0.6367], ["Zr", 0.7955, 0.4658, 0.9342], ["Zr", 0.9664, 0.7419, 0.8785], ["Lu", 0.0005, 0.8017, 0.9421], ["O", 0.6703, 0.1863, 0.7329], ["O", 0.3492, 0.0165, 0.9098], ["Zr", 0.382, 0.6349, 0.7738], ["O", 0.1384, 0.0701, 0.8049], ["O", 0.5068, 0.9994, 0.8568], ["O", 0.8889, 0.3941, 0.9091], ["O", 0.484, 0.5317, 0.9604], ["O", 0.1838, 0.8388, 0.9635], ["O", 0.0161, 0.6814, 0.7966], ["O", 0.0355, 0.9345, 0.9049], ["Lu", 0.177, 0.6605, 0.7051], ["Zr", 0.2128, 0.0639, 0.883], ["O", 0.7546, 0.0393, 0.7581], ["Zr", 0.3255, 0.3833, 0.935], ["Zr", 0.0091, 0.3463, 0.9311], ["O", 0.8272, 0.2815, 0.6903], ["O", 0.1134, 0.1357, 0.8563], ["O", 0.3933, 0.0521, 0.7444], ["O", 0.6498, 0.316, 0.9623]]}, "structure_after_r2scan": {"lattice_angstrom": [[9.567, 5.524, 0.0], [-9.567, 5.524, 0.0], [0.0, 0.0, 47.021]], "sites_fractional": [["Ga", 0.0001, 0.5002, 0.5893], ["Ga", 0.1633, 0.8329, 0.5998], ["Ga", 0.0045, 0.001, 0.5946], ["Ga", 0.172, 0.3342, 0.5972], ["Ga", 0.3392, 0.6626, 0.5984], ["Ga", 0.3338, 0.1608, 0.5986], ["Ga", 0.5022, 0.4953, 0.596], ["Ga", 0.6679, 0.8325, 0.5961], ["Ga", 0.4986, 0.9957, 0.597], ["Ga", 0.6676, 0.3309, 0.597], ["Ga", 0.8348, 0.6688, 0.5954], ["Ga", 0.8318, 0.1633, 0.5967], ["N", 0.1711, 0.667, 0.5849], ["N", 0.3317, 0.9929, 0.5835], ["N", 0.1725, 0.1701, 0.5831], ["N", 0.3357, 0.4991, 0.5825], ["N", 0.4996, 0.8305, 0.5832], ["N", 0.5008, 0.3272, 0.5832], ["N", 0.6663, 0.6655, 0.5828], ["N", 0.8343, 0.9999, 0.5823], ["N", 0.6657, 0.1624, 0.583], ["N", 0.8325, 0.4986, 0.5821], ["N", 0.003, 0.8331, 0.5822], ["N", 0.0009, 0.3316, 0.5835], ["Ga", 0.1702, 0.67, 0.5418], ["Ga", 0.3331, 0.9993, 0.5423], ["Ga", 0.1686, 0.1676, 0.5418], ["Ga", 0.3338, 0.5002, 0.5417], ["Ga", 0.5, 0.8334, 0.5419], ["Ga", 0.4993, 0.3317, 0.542], ["Ga", 0.6661, 0.6667, 0.5415], ["Ga", 0.8331, 0.9997, 0.5413], ["Ga", 0.6659, 0.1656, 0.5418], ["Ga", 0.8311, 0.4996, 0.5406], ["Ga", 0.0012, 0.8336, 0.5414], ["Ga", 0.0002, 0.331, 0.541], ["N", 0.0, 0.5, 0.5279], ["N", 0.1667, 0.8333, 0.5279], ["N", 0.0, 0.0, 0.5279], ["N", 0.1667, 0.3333, 0.5279], ["N", 0.3333, 0.6667, 0.5279], ["N", 0.3333, 0.1667, 0.5279], ["N", 0.5, 0.5, 0.5279], ["N", 0.6667, 0.8333, 0.5279], ["N", 0.5, 0.0, 0.5279], ["N", 0.6667, 0.3333, 0.5279], ["N", 0.8333, 0.6667, 0.5279], ["N", 0.8333, 0.1667, 0.5279], ["Ga", 0.0, 0.5, 0.4862], ["Ga", 0.1667, 0.8333, 0.4862], ["Ga", 0.0, 0.0, 0.4862], ["Ga", 0.1667, 0.3333, 0.4862], ["Ga", 0.3333, 0.6667, 0.4862], ["Ga", 0.3333, 0.1667, 0.4862], ["Ga", 0.5, 0.5, 0.4862], ["Ga", 0.6667, 0.8333, 0.4862], ["Ga", 0.5, 0.0, 0.4862], ["Ga", 0.6667, 0.3333, 0.4862], ["Ga", 0.8333, 0.6667, 0.4862], ["Ga", 0.8333, 0.1667, 0.4862], ["N", 0.1667, 0.6667, 0.4726], ["N", 0.3333, 1.0, 0.4726], ["N", 0.1667, 0.1667, 0.4726], ["N", 0.3333, 0.5, 0.4726], ["N", 0.5, 0.8333, 0.4726], ["N", 0.5, 0.3333, 0.4726], ["N", 0.6667, 0.6667, 0.4726], ["N", 0.8333, 1.0, 0.4726], ["N", 0.6667, 0.1667, 0.4726], ["N", 0.8333, 0.5, 0.4726], ["N", 0.0, 0.8333, 0.4726], ["N", 1.0, 0.3333, 0.4726], ["Ga", 0.1667, 0.6667, 0.431], ["Ga", 0.3333, 1.0, 0.431], ["Ga", 0.1667, 0.1667, 0.431], ["Ga", 0.3333, 0.5, 0.431], ["Ga", 0.5, 0.8333, 0.431], ["Ga", 0.5, 0.3333, 0.431], ["Ga", 0.6667, 0.6667, 0.431], ["Ga", 0.8333, 1.0, 0.431], ["Ga", 0.6667, 0.1667, 0.431], ["Ga", 0.8333, 0.5, 0.431], ["Ga", 0.0, 0.8333, 0.431], ["Ga", 1.0, 0.3333, 0.431], ["N", 0.0, 0.5, 0.4174], ["N", 0.1667, 0.8333, 0.4174], ["N", 0.0, 0.0, 0.4174], ["N", 0.1667, 0.3333, 0.4174], ["N", 0.3333, 0.6667, 0.4174], ["N", 0.3333, 0.1667, 0.4174], ["N", 0.5, 0.5, 0.4174], ["N", 0.6667, 0.8333, 0.4174], ["N", 0.5, 0.0, 0.4174], ["N", 0.6667, 0.3333, 0.4174], ["N", 0.8333, 0.6667, 0.4174], ["N", 0.8333, 0.1667, 0.4174], ["Ga", 0.0, 0.5, 0.3758], ["Ga", 0.1667, 0.8333, 0.3758], ["Ga", 0.0, 0.0, 0.3758], ["Ga", 0.1667, 0.3333, 0.3758], ["Ga", 0.3333, 0.6667, 0.3758], ["Ga", 0.3333, 0.1667, 0.3758], ["Ga", 0.5, 0.5, 0.3758], ["Ga", 0.6667, 0.8333, 0.3758], ["Ga", 0.5, 0.0, 0.3758], ["Ga", 0.6667, 0.3333, 0.3758], ["Ga", 0.8333, 0.6667, 0.3758], ["Ga", 0.8333, 0.1667, 0.3758], ["N", 0.1667, 0.6667, 0.3622], ["N", 0.3333, 1.0, 0.3622], ["N", 0.1667, 0.1667, 0.3622], ["N", 0.3333, 0.5, 0.3622], ["N", 0.5, 0.8333, 0.3622], ["N", 0.5, 0.3333, 0.3622], ["N", 0.6667, 0.6667, 0.3622], ["N", 0.8333, 1.0, 0.3622], ["N", 0.6667, 0.1667, 0.3622], ["N", 0.8333, 0.5, 0.3622], ["N", 0.0, 0.8333, 0.3622], ["N", 1.0, 0.3333, 0.3622], ["H", 0.3333, 1.0, 0.3405], ["H", 0.1667, 0.1667, 0.3405], ["H", 0.3333, 0.5, 0.3405], ["H", 0.5, 0.8333, 0.3405], ["H", 0.6667, 0.6667, 0.3405], ["H", 0.6667, 0.1667, 0.3405], ["H", 0.8333, 0.5, 0.3405], ["H", 0.0, 0.8333, 0.3405], ["H", 1.0, 0.3333, 0.3405], ["Ga", 0.9948, 0.4989, 0.9993], ["Ga", 0.17, 0.8371, 0.0024], ["Ga", 0.9979, 0.999, 0.0008], ["Ga", 0.1631, 0.3358, 0.0012], ["Ga", 0.3352, 0.6725, 0.9983], ["Ga", 0.3332, 0.1759, 0.0008], ["Ga", 0.4992, 0.5064, 0.0], ["Ga", 0.6687, 0.8375, 0.0015], ["Ga", 0.4978, 0.0049, 0.9971], ["Ga", 0.6652, 0.3338, 0.0014], ["Ga", 0.8302, 0.6616, 0.0019], ["Ga", 0.834, 0.1689, 0.9994], ["N", 0.1661, 0.6655, 0.0129], ["N", 0.3358, 0.0088, 0.0136], ["N", 0.1636, 0.168, 0.0137], ["N", 0.3315, 0.5047, 0.0134], ["N", 0.4998, 0.8394, 0.0127], ["N", 0.5008, 0.3408, 0.0141], ["N", 0.6662, 0.6692, 0.0141], ["N", 0.8345, 0.0037, 0.0142], ["N", 0.6655, 0.1652, 0.0128], ["N", 0.8314, 0.4969, 0.0152], ["N", 0.9991, 0.8327, 0.0141], ["N", 0.9974, 0.3347, 0.014], ["Ga", 0.1666, 0.6653, 0.0548], ["Ga", 0.3349, 0.0019, 0.0551], ["Ga", 0.1663, 0.1667, 0.0553], ["Ga", 0.3333, 0.5012, 0.055], ["Ga", 0.4995, 0.8345, 0.0546], ["Ga", 0.5005, 0.3349, 0.0554], ["Ga", 0.6664, 0.6666, 0.0554], ["Ga", 0.8336, 0.001, 0.0554], ["Ga", 0.6663, 0.1656, 0.0546], ["Ga", 0.8334, 0.4992, 0.0558], ["Ga", 0.9997, 0.8333, 0.0555], ["Ga", 0.9992, 0.3334, 0.0552], ["N", 0.0, 0.5, 0.0688], ["N", 0.1667, 0.8333, 0.0688], ["N", 0.0, 0.0, 0.0688], ["N", 0.1667, 0.3333, 0.0688], ["N", 0.3333, 0.6667, 0.0688], ["N", 0.3333, 0.1667, 0.0688], ["N", 0.5, 0.5, 0.0688], ["N", 0.6667, 0.8333, 0.0688], ["N", 0.5, 0.0, 0.0688], ["N", 0.6667, 0.3333, 0.0688], ["N", 0.8333, 0.6667, 0.0688], ["N", 0.8333, 0.1667, 0.0688], ["Ga", 0.0, 0.5, 0.1105], ["Ga", 0.1667, 0.8333, 0.1105], ["Ga", 0.0, 0.0, 0.1105], ["Ga", 0.1667, 0.3333, 0.1105], ["Ga", 0.3333, 0.6667, 0.1105], ["Ga", 0.3333, 0.1667, 0.1105], ["Ga", 0.5, 0.5, 0.1105], ["Ga", 0.6667, 0.8333, 0.1105], ["Ga", 0.5, 0.0, 0.1105], ["Ga", 0.6667, 0.3333, 0.1105], ["Ga", 0.8333, 0.6667, 0.1105], ["Ga", 0.8333, 0.1667, 0.1105], ["N", 0.1667, 0.6667, 0.1241], ["N", 0.3333, 1.0, 0.1241], ["N", 0.1667, 0.1667, 0.1241], ["N", 0.3333, 0.5, 0.1241], ["N", 0.5, 0.8333, 0.1241], ["N", 0.5, 0.3333, 0.1241], ["N", 0.6667, 0.6667, 0.1241], ["N", 0.8333, 1.0, 0.1241], ["N", 0.6667, 0.1667, 0.1241], ["N", 0.8333, 0.5, 0.1241], ["N", 0.0, 0.8333, 0.1241], ["N", 1.0, 0.3333, 0.1241], ["Ga", 0.1667, 0.6667, 0.1657], ["Ga", 0.3333, 1.0, 0.1657], ["Ga", 0.1667, 0.1667, 0.1657], ["Ga", 0.3333, 0.5, 0.1657], ["Ga", 0.5, 0.8333, 0.1657], ["Ga", 0.5, 0.3333, 0.1657], ["Ga", 0.6667, 0.6667, 0.1657], ["Ga", 0.8333, 1.0, 0.1657], ["Ga", 0.6667, 0.1667, 0.1657], ["Ga", 0.8333, 0.5, 0.1657], ["Ga", 0.0, 0.8333, 0.1657], ["Ga", 1.0, 0.3333, 0.1657], ["N", 0.0, 0.5, 0.1793], ["N", 0.1667, 0.8333, 0.1793], ["N", 0.0, 0.0, 0.1793], ["N", 0.1667, 0.3333, 0.1793], ["N", 0.3333, 0.6667, 0.1793], ["N", 0.3333, 0.1667, 0.1793], ["N", 0.5, 0.5, 0.1793], ["N", 0.6667, 0.8333, 0.1793], ["N", 0.5, 0.0, 0.1793], ["N", 0.6667, 0.3333, 0.1793], ["N", 0.8333, 0.6667, 0.1793], ["N", 0.8333, 0.1667, 0.1793], ["Ga", 0.0, 0.5, 0.2209], ["Ga", 0.1667, 0.8333, 0.2209], ["Ga", 0.0, 0.0, 0.2209], ["Ga", 0.1667, 0.3333, 0.2209], ["Ga", 0.3333, 0.6667, 0.2209], ["Ga", 0.3333, 0.1667, 0.2209], ["Ga", 0.5, 0.5, 0.2209], ["Ga", 0.6667, 0.8333, 0.2209], ["Ga", 0.5, 0.0, 0.2209], ["Ga", 0.6667, 0.3333, 0.2209], ["Ga", 0.8333, 0.6667, 0.2209], ["Ga", 0.8333, 0.1667, 0.2209], ["N", 0.1667, 0.6667, 0.2346], ["N", 0.3333, 1.0, 0.2346], ["N", 0.1667, 0.1667, 0.2346], ["N", 0.3333, 0.5, 0.2346], ["N", 0.5, 0.8333, 0.2346], ["N", 0.5, 0.3333, 0.2346], ["N", 0.6667, 0.6667, 0.2346], ["N", 0.8333, 1.0, 0.2346], ["N", 0.6667, 0.1667, 0.2346], ["N", 0.8333, 0.5, 0.2346], ["N", 0.0, 0.8333, 0.2346], ["N", 1.0, 0.3333, 0.2346], ["H", 0.3333, 1.0, 0.2562], ["H", 0.1667, 0.1667, 0.2562], ["H", 0.3333, 0.5, 0.2562], ["H", 0.5, 0.8333, 0.2562], ["H", 0.6667, 0.6667, 0.2562], ["H", 0.6667, 0.1667, 0.2562], ["H", 0.8333, 0.5, 0.2562], ["H", 0.0, 0.8333, 0.2562], ["H", 1.0, 0.3333, 0.2562], ["O", 0.3036, 0.407, 0.7922], ["Zr", 0.8573, 0.0154, 0.9358], ["Zr", 0.4909, 0.1269, 0.8283], ["O", 0.5175, 0.7123, 0.8575], ["Lu", 0.677, 0.7203, 0.8295], ["O", 0.3308, 0.2519, 0.9081], ["O", 0.6838, 0.9983, 0.6847], ["O", 0.4908, 0.1384, 0.6819], ["O", 0.3056, 0.9579, 0.8047], ["O", 0.4843, 0.4705, 0.634], ["O", 0.6716, 0.2966, 0.8366], ["O", 0.8824, 0.8308, 0.8539], ["O", 0.3852, 0.2043, 0.8539], ["Zr", 0.3231, 0.5793, 0.8768], ["Lu", 0.2304, 0.3636, 0.7278], ["O", 0.1655, 0.8941, 0.8581], ["Zr", 0.6603, 0.1687, 0.6599], ["O", 0.8533, 0.1654, 0.96], ["Zr", 0.1725, 0.7577, 0.8273], ["Zr", 0.8861, 0.7394, 0.7697], ["O", 0.7196, 0.538, 0.7899], ["Zr", 0.949, 0.0115, 0.8292], ["O", 0.9677, 0.1717, 0.9112], ["O", 0.5374, 0.6319, 0.7944], ["O", 0.4463, 0.8094, 0.7532], ["O", 0.9073, 0.3262, 0.7482], ["O", 0.365, 0.7112, 0.9585], ["Zr", 0.3018, 0.8372, 0.9307], ["O", 0.0658, 0.9143, 0.7548], ["O", 0.1095, 0.8258, 0.6945], ["Lu", 0.5148, 0.4102, 0.8779], ["Lu", 0.792, 0.4186, 0.7206], ["Zr", 0.5079, 0.8241, 0.664], ["O", 0.9706, 0.6042, 0.7403], ["O", 0.6727, 0.8548, 0.6352], ["O", 0.9634, 0.4705, 0.9607], ["O", 0.8826, 0.8547, 0.6837], ["O", 0.602, 0.1047, 0.7925], ["O", 0.678, 0.5449, 0.8492], ["Zr", 0.272, 0.2745, 0.8253], ["Zr", 0.4393, 0.2164, 0.7165], ["Zr", 0.6092, 0.5853, 0.7112], ["O", 0.1951, 0.4648, 0.6906], ["O", 0.3484, 0.2266, 0.9621], ["O", 0.4722, 0.5494, 0.9072], ["Zr", 0.2457, 0.0583, 0.7746], ["Zr", 0.042, 0.5342, 0.7717], ["Lu", 0.0145, 0.3573, 0.6632], ["O", 0.2229, 0.647, 0.7963], ["O", 0.6897, 0.8926, 0.9092], ["O", 0.7571, 0.554, 0.6922], ["O", 0.896, 0.4005, 0.7999], ["O", 0.3704, 0.6611, 0.6376], ["O", 0.0307, 0.1636, 0.7338], ["O", 0.4247, 0.2535, 0.8001], ["O", 0.6815, 0.8454, 0.9623], ["Zr", 0.8546, 0.9868, 0.6574], ["Zr", 0.2867, 0.9792, 0.6657], ["O", 0.4724, 0.0184, 0.9577], ["O", 0.1587, 0.3429, 0.962], ["Zr", 0.5291, 0.7197, 0.9352], ["O", 0.3209, 0.2427, 0.7494], ["O", 0.4103, 0.3893, 0.6962], ["O", 0.2029, 0.4552, 0.9115], ["O", 0.4417, 0.5338, 0.7437], ["Zr", 0.9366, 0.6966, 0.6683], ["O", 0.8543, 0.8479, 0.7991], ["Zr", 0.8533, 0.1538, 0.7186], ["Zr", 0.8011, 0.4904, 0.8248], ["Zr", 0.817, 0.1993, 0.7858], ["Zr", 0.5029, 0.4396, 0.7752], ["O", 0.7394, 0.9494, 0.8415], ["O", 0.5164, 0.6635, 0.6844], ["O", 0.2481, 0.0997, 0.6955], ["O", 0.3407, 0.4286, 0.8556], ["O", 0.7503, 0.7143, 0.7396], ["O", 0.4177, 0.7709, 0.9046], ["Zr", 0.5986, 0.9051, 0.8713], ["Zr", 0.3609, 0.4796, 0.6609], ["O", 0.506, 0.9879, 0.6374], ["O", 0.0003, 0.0088, 0.6326], ["O", 0.9811, 0.9744, 0.9616], ["O", 0.9351, 0.1683, 0.8101], ["O", 0.0072, 0.5531, 0.6757], ["O", 0.8382, 0.1695, 0.6364], ["Zr", 0.4713, 0.1876, 0.9366], ["O", 0.833, 0.6353, 0.9638], ["O", 0.195, 0.5347, 0.7458], ["O", 0.3185, 0.1145, 0.6357], ["O", 0.9753, 0.6174, 0.8487], ["O", 0.9719, 0.1556, 0.6831], ["O", 0.1437, 0.819, 0.6387], ["O", 0.1196, 0.7462, 0.9116], ["O", 0.2406, 0.6646, 0.8536], ["Zr", 0.5331, 0.0149, 0.7536], ["O", 0.5965, 0.4142, 0.7367], ["O", 0.837, 0.6418, 0.91], ["O", 0.6916, 0.3185, 0.6348], ["O", 0.606, 0.3461, 0.9107], ["O", 0.351, 0.8294, 0.6846], ["O", 0.84, 0.6621, 0.6331], ["Lu", 0.0489, 0.984, 0.7125], ["O", 0.177, 0.3684, 0.6358], ["Zr", 0.7938, 0.4684, 0.9341], ["Zr", 0.9673, 0.7474, 0.8781], ["Lu", 0.9988, 0.8048, 0.9418], ["O", 0.6252, 0.1976, 0.7305], ["O", 0.3481, 0.0209, 0.9101], ["Zr", 0.3756, 0.6329, 0.774], ["O", 0.1325, 0.0937, 0.8034], ["O", 0.4988, 0.9982, 0.856], ["O", 0.883, 0.3913, 0.9092], ["O", 0.4813, 0.5334, 0.961], ["O", 0.1803, 0.8413, 0.9637], ["O", 0.0068, 0.6802, 0.796], ["O", 0.0339, 0.9385, 0.9047], ["Lu", 0.1718, 0.6619, 0.705], ["Zr", 0.2119, 0.0663, 0.8834], ["O", 0.739, 0.0464, 0.7532], ["Zr", 0.3205, 0.3853, 0.9361], ["Zr", 0.0055, 0.3477, 0.9314], ["O", 0.8225, 0.2857, 0.6901], ["O", 0.1149, 0.1387, 0.8559], ["O", 0.3651, 0.0337, 0.7433], ["O", 0.6485, 0.3191, 0.9624]]}, "definitions": "The barrier for holes is the channel's valence edge less the insulator's, and that for electrons is the insulator's conduction edge less the channel's. By our own rule, the glass's valence edge passes over one filled level for every 20 anions, which in oxides usually puts it 0.2 to 0.7 eV under the highest, and with nitrogen can put it further. Its conduction edge passes over up to as many empty levels that are spread over fewer than ten atoms.", "run_times": ["r²SCAN and HSE06 on the channel's crystal (4 atoms): 11 s on 16 vCPUs (Intel Xeon).", "melt, quench and vibrations of the glass with PET-MAD, 6 runs (87 atoms): 1,240 to 1,305 s each on 4 vCPUs (AMD EPYC).", "r²SCAN relaxation of the glass in the DFT code, 6 runs (87 atoms): 275 to 957 s each on 16 vCPUs (Intel Xeon).", "levels of the glass in the DFT code, once with HSE06 and twice with dielectric-dependent PBE0, 6 runs (87 atoms): 251 to 501 s each on 16 vCPUs (Intel Xeon).", "melt and quench of the insulator on the channel with PET-MAD, 10 runs (293 atoms): 653 to 1,608 s each on 16 vCPUs (AMD EPYC, Intel Xeon).", "r²SCAN relaxation of the stack in the DFT code, 10 runs (383 atoms): 479 to 1,152 s each on 16 vCPUs (Intel Xeon)."]}